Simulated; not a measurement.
{"series": "Ions by the loss of X from Se(O)X, in the gas", "what_changes": "the ligand X", "about": "These values are gathered from the members' own records, and the series may have further members that aren't given here. A pair of members is compared in the methods that have both. The methods disagree on it if two put it in opposite orders, each by more than any stated margin, and it's otherwise too close to tell if one is within that margin. Signs are counted likewise. A percentage is null where the mean size is within the margin. Agreement between methods doesn't show that they're right.", "quantities": [{"quantity": "the threshold at 0 K of dissociative attachment, with the electron on what is lost, in eV", "methods_and_checks": ["A threshold is the least energy that an electron has to bring for the parts at rest, with no barrier or resonance calculated, and a negative one means that the step gives out energy. Single points in PySCF, in a triple-zeta basis with diffuse functions (quadruple zeta for CCSD(T)), on ωB97X-D3(BJ) structures, with a shared spin–orbit shift and, unless the value is vertical, zero-point energy. A member may never have been made. Each ion has the lowest form that any start reached. Other isomers weren't searched for, and may lie lower. Thresholds of attachment aren't checked against measurements."], "members": [{"member": "e⁻ + SeOF → SeO + F⁻ (X = F)", "ωB97M-V": 0.08, "PBE0-D3(BJ)": 0.14, "r²SCAN-D4": 0.16, "B2GP-PLYP-D3(BJ)": -0.06, "CCSD(T)": 0.07}, {"member": "e⁻ + SeOCl → SeO + Cl⁻ (X = Cl)", "ωB97M-V": -1.3, "PBE0-D3(BJ)": -1.15, "r²SCAN-D4": -1.17, "B2GP-PLYP-D3(BJ)": -1.36, "CCSD(T)": -1.29}, {"member": "e⁻ + SeOBr → SeO + Br⁻ (X = Br)", "ωB97M-V": -1.53, "PBE0-D3(BJ)": -1.35, "r²SCAN-D4": -1.37, "B2GP-PLYP-D3(BJ)": -1.55, "CCSD(T)": -1.52}, {"member": "e⁻ + SeO(OH) → SeO + OH⁻ (X = OH, hydroxo)", "ωB97M-V": 0.87, "PBE0-D3(BJ)": 0.97, "r²SCAN-D4": 0.92, "B2GP-PLYP-D3(BJ)": 0.75, "CCSD(T)": 0.81}], "agreement": {"margin": 0.05, "all methods": {"on_each_member's_sign": {"agree": 3, "disagree": 1}, "on_each_pair's_order": {"agree": 6, "disagree": 0}}, "PBE0-D3(BJ) against ωB97M-V": {"on_each_member's_sign": {"agree": 4, "disagree": 0}, "on_each_pair's_order": {"agree": 6, "disagree": 0}, "mean_difference": 0.123, "mean_absolute_difference_as_percent_of_the_mean_size": 13.0, "mean_absolute_difference_in_changes_between_members_as_percent_of_their_mean_size": 4.8}, "r²SCAN-D4 against ωB97M-V": {"on_each_member's_sign": {"agree": 4, "disagree": 0}, "on_each_pair's_order": {"agree": 6, "disagree": 0}, "mean_difference": 0.105, "mean_absolute_difference_as_percent_of_the_mean_size": 11.1, "mean_absolute_difference_in_changes_between_members_as_percent_of_their_mean_size": 4.4}, "B2GP-PLYP-D3(BJ) against ωB97M-V": {"on_each_member's_sign": {"agree": 3, "disagree": 1}, "on_each_pair's_order": {"agree": 6, "disagree": 0}, "mean_difference": -0.085, "mean_absolute_difference_as_percent_of_the_mean_size": 9.0, "mean_absolute_difference_in_changes_between_members_as_percent_of_their_mean_size": 4.9}, "CCSD(T) against ωB97M-V": {"on_each_member's_sign": {"agree": 4, "disagree": 0}, "on_each_pair's_order": {"agree": 6, "disagree": 0}, "mean_difference": -0.0125, "mean_absolute_difference_as_percent_of_the_mean_size": 2.4, "mean_absolute_difference_in_changes_between_members_as_percent_of_their_mean_size": 2.7}}}, {"quantity": "the threshold at 0 K of dissociative ionisation, in eV", "methods_and_checks": ["A threshold is the least energy that an electron has to bring for the parts at rest, with no barrier or resonance calculated, and a negative one means that the step gives out energy. Single points in PySCF, in a triple-zeta basis with diffuse functions (quadruple zeta for CCSD(T)), on ωB97X-D3(BJ) structures, with a shared spin–orbit shift and, unless the value is vertical, zero-point energy. A member may never have been made. Each ion has the lowest form that any start reached. Other isomers weren't searched for, and may lie lower. The check that follows covers only the members that are marked as within it. On 16 measured thresholds of dissociative ionisation (of halomethanes, three hydrides and three carbonyls), ωB97M-V is off by a mean of 0.25 eV (2.1%), which passes the limit of 3% that was set beforehand, as do its trends."], "members": [{"member": "e⁻ + SeOF → SeO⁺ + F + 2 e⁻ (X = F)", "ωB97M-V": 13.41, "PBE0-D3(BJ)": 13.5, "r²SCAN-D4": 13.62, "B2GP-PLYP-D3(BJ)": 13.17, "CCSD(T)": 13.27}, {"member": "e⁻ + SeOCl → SeO⁺ + Cl + 2 e⁻ (X = Cl)", "ωB97M-V": 12.28, "PBE0-D3(BJ)": 12.52, "r²SCAN-D4": 12.58, "B2GP-PLYP-D3(BJ)": 12.03, "CCSD(T)": 12.1}, {"member": "e⁻ + SeOBr → SeO⁺ + Br + 2 e⁻ (X = Br)", "ωB97M-V": 11.69, "PBE0-D3(BJ)": 12.05, "r²SCAN-D4": 12.14, "B2GP-PLYP-D3(BJ)": 11.57, "CCSD(T)": 11.6}, {"member": "e⁻ + SeO(OH) → SeO⁺ + OH + 2 e⁻ (X = OH, hydroxo)", "ωB97M-V": 12.57, "PBE0-D3(BJ)": 12.69, "r²SCAN-D4": 12.71, "B2GP-PLYP-D3(BJ)": 12.37, "CCSD(T)": 12.45}], "agreement": {"margin": 0.05, "all methods": {"on_each_member's_sign": {"agree": 4, "disagree": 0}, "on_each_pair's_order": {"agree": 6, "disagree": 0}}, "PBE0-D3(BJ) against ωB97M-V": {"on_each_member's_sign": {"agree": 4, "disagree": 0}, "on_each_pair's_order": {"agree": 6, "disagree": 0}, "mean_difference": 0.203, "mean_absolute_difference_as_percent_of_the_mean_size": 1.6, "mean_absolute_difference_in_changes_between_members_as_percent_of_their_mean_size": 17.1}, "r²SCAN-D4 against ωB97M-V": {"on_each_member's_sign": {"agree": 4, "disagree": 0}, "on_each_pair's_order": {"agree": 6, "disagree": 0}, "mean_difference": 0.275, "mean_absolute_difference_as_percent_of_the_mean_size": 2.2, "mean_absolute_difference_in_changes_between_members_as_percent_of_their_mean_size": 18.7}, "B2GP-PLYP-D3(BJ) against ωB97M-V": {"on_each_member's_sign": {"agree": 4, "disagree": 0}, "on_each_pair's_order": {"agree": 6, "disagree": 0}, "mean_difference": -0.203, "mean_absolute_difference_as_percent_of_the_mean_size": 1.6, "mean_absolute_difference_in_changes_between_members_as_percent_of_their_mean_size": 7.9}, "CCSD(T) against ωB97M-V": {"on_each_member's_sign": {"agree": 4, "disagree": 0}, "on_each_pair's_order": {"agree": 6, "disagree": 0}, "mean_difference": -0.133, "mean_absolute_difference_as_percent_of_the_mean_size": 1.1, "mean_absolute_difference_in_changes_between_members_as_percent_of_their_mean_size": 5.3}}}, {"quantity": "the threshold at 0 K of dissociative attachment, with the electron on what remains, in eV", "methods_and_checks": ["A threshold is the least energy that an electron has to bring for the parts at rest, with no barrier or resonance calculated, and a negative one means that the step gives out energy. Single points in PySCF, in a triple-zeta basis with diffuse functions (quadruple zeta for CCSD(T)), on ωB97X-D3(BJ) structures, with a shared spin–orbit shift and, unless the value is vertical, zero-point energy. A member may never have been made. Each ion has the lowest form that any start reached. Other isomers weren't searched for, and may lie lower. Thresholds of attachment aren't checked against measurements."], "members": [{"member": "e⁻ + SeOF → SeO⁻ + F (X = F)", "ωB97M-V": 1.98, "PBE0-D3(BJ)": 1.96, "r²SCAN-D4": 2.11, "B2GP-PLYP-D3(BJ)": 1.98, "CCSD(T)": 1.99}, {"member": "e⁻ + SeOCl → SeO⁻ + Cl (X = Cl)", "ωB97M-V": 0.85, "PBE0-D3(BJ)": 0.98, "r²SCAN-D4": 1.07, "B2GP-PLYP-D3(BJ)": 0.84, "CCSD(T)": 0.81}, {"member": "e⁻ + SeOBr → SeO⁻ + Br (X = Br)", "ωB97M-V": 0.26, "PBE0-D3(BJ)": 0.51, "r²SCAN-D4": 0.63, "B2GP-PLYP-D3(BJ)": 0.37, "CCSD(T)": 0.32}, {"member": "e⁻ + SeO(OH) → SeO⁻ + OH (X = OH, hydroxo)", "ωB97M-V": 1.14, "PBE0-D3(BJ)": 1.15, "r²SCAN-D4": 1.2, "B2GP-PLYP-D3(BJ)": 1.17, "CCSD(T)": 1.17}], "agreement": {"margin": 0.05, "all methods": {"on_each_member's_sign": {"agree": 4, "disagree": 0}, "on_each_pair's_order": {"agree": 6, "disagree": 0}}, "PBE0-D3(BJ) against ωB97M-V": {"on_each_member's_sign": {"agree": 4, "disagree": 0}, "on_each_pair's_order": {"agree": 6, "disagree": 0}, "mean_difference": 0.0925, "mean_absolute_difference_as_percent_of_the_mean_size": 9.7, "mean_absolute_difference_in_changes_between_members_as_percent_of_their_mean_size": 17.1}, "r²SCAN-D4 against ωB97M-V": {"on_each_member's_sign": {"agree": 4, "disagree": 0}, "on_each_pair's_order": {"agree": 6, "disagree": 0}, "mean_difference": 0.195, "mean_absolute_difference_as_percent_of_the_mean_size": 18.4, "mean_absolute_difference_in_changes_between_members_as_percent_of_their_mean_size": 18.7}, "B2GP-PLYP-D3(BJ) against ωB97M-V": {"on_each_member's_sign": {"agree": 4, "disagree": 0}, "on_each_pair's_order": {"agree": 6, "disagree": 0}, "mean_difference": 0.0325, "mean_absolute_difference_as_percent_of_the_mean_size": 3.5, "mean_absolute_difference_in_changes_between_members_as_percent_of_their_mean_size": 7.2}, "CCSD(T) against ωB97M-V": {"on_each_member's_sign": {"agree": 4, "disagree": 0}, "on_each_pair's_order": {"agree": 6, "disagree": 0}, "mean_difference": 0.015, "mean_absolute_difference_as_percent_of_the_mean_size": 3.3, "mean_absolute_difference_in_changes_between_members_as_percent_of_their_mean_size": 5.9}}}]}